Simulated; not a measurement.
{"formula": "SrLaAu3", "space_group": "Cmcm", "property": "orbital make-up of the electronic states", "method": {"name": "r²SCAN, with Löwdin's projections of the states", "program": "our DFT code", "known_error": "In our tests on 61 crystals, our DFT code and VASP agreed within 0.05 eV on a centre and 1 point on a share nine times in ten, but another choice of orbitals often changes a share by 10 to 60% of itself, and typically moves a centre by 0.1 eV, or by 0.3 for an early metal's d and 0.7 for a metal's p."}, "notes": ["Our DFT code projects the states on free atoms' orbitals, made orthogonal by Löwdin's method, and our own script averages over energy, so counts and shares are approximate.", "A shell's centre is the mean energy of the middle 80% of its filled states, over all its element's atoms, and its marks are the means around their 10% and 90% points. Its count includes its share of the bonds, so a formally empty shell has one too.", "Energies are from the Fermi level, and states are counted down to −12 eV, or −17 for La 5d. A shell may have gaps between its marks, so its centre is a mean and needn't be a level. Weight in a distant band can pull a mark far out, and the centre too.", "Densities of states are of both spins, and are converged to about 5%, except beside narrow peaks and in dips. Those at the Fermi level are averaged over about 0.1 eV, so beside a steep edge they take in its tail.", "The rest of the states lies in shells that aren't named, such as most elements' outer s, or in no orbital, as between the atoms. Most metals' empty p shells aren't projected on, so their neighbours' counts and shares take in part of that weight.", "The empty d shell of Sr is projected on for the shares, and not for the counts.", "The d shells of Sr and La are wide enough to take in part of the neighbours' states, so their weight in the filled states and at the Fermi level can be too high.", "The f shell of La is empty in the free atom, so its count is mixed in from other states, and its weight in the filled states and at the Fermi level depends much on the projection.", "These states are calculated without spin–orbit coupling, which would split Au 5d."], "structure": {"cell": {"a": 4.049, "b": 28.891, "c": 4.596}, "sites": [["Sr", "4c", 0, 0.0706, 0.25], ["La", "4c", 0, 0.7986, 0.25], ["Au", "4c", 0, 0.3793, 0.25], ["Au", "4c", 0, 0.474, 0.25], ["Au", "4c", 0, 0.6856, 0.25]], "relaxed_in": "r²SCAN", "starting_structure": "a calculated one from the Alexandria database"}, "values": {"filled_shells": {"La 5d": {"electrons_per_atom": 2.2, "centre_eV": -2.6, "lower_mark_eV": -5.7, "upper_mark_eV": -0.2}, "La 4f": {"electrons_per_atom": 0.2, "centre_eV": -2.62, "lower_mark_eV": -5.5, "upper_mark_eV": -0.2}, "Au 5d": {"electrons_per_atom": 9.7, "centre_eV": -4.76, "lower_mark_eV": -5.8, "upper_mark_eV": -3.5}}, "states_at_the_fermi_level_per_eV_per_atom": 0.49, "mean_states_per_eV_per_atom_in_ranges_from_the_fermi_level": {"−1.5 to 0 eV": 0.36, "−0.3 to 0 eV": 0.48, "0 to 0.3 eV": 0.59, "0 to 1.5 eV": 0.77}, "shares_at_the_fermi_level_percent": {"La 5d": 41, "Sr 4d": 17, "Au 5d": 6, "La 4f": 4, "the rest": 32}, "states_at_the_fermi_level_per_eV_per_atom_of_its_element": {"Sr 4d": 0.42, "La 5d": 0.99, "La 4f": 0.092, "Au 5d": 0.047}}, "ground_state": {"method": "r²SCAN", "program": "our DFT code", "energy_above_hull_meV_per_atom": 13, "magnetic_order": "none"}, "notes_on_the_results": {"notes": ["Within 1.5 eV of the Fermi level the density of states, per eV and atom and averaged over about 0.1 eV, is highest (0.94) at the upper end of that range. Within 1.5 eV of the Fermi level it is lowest (0.16) at the lower end of that range."]}, "run_times": {"this_property": ["Our DFT code, r²SCAN single point with density of states, 2 runs (10 atoms, 648 k-points, 3,584-point k-mesh for the density of states): 77 to 89 s each on 16 vCPUs (AMD EPYC).", "Of these, the runs added for the analysis of the shells (methods run: r²SCAN) used 24 vCPU-minutes.", "Of these, the runs added for the analysis of the Fermi level (methods run: r²SCAN) used 21 vCPU-minutes.", "A calculation may also rest on runs that weren't added for it."]}}